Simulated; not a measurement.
{"formula": "Ba2Mn2OSe2F2", "space_group": "I4/mmm", "property": "barrier to an ion's migration", "of": {"ion": "F", "charge": -1, "mechanism": "vacancy", "path": "the easiest"}, "method": {"name": "HSE06 in a supercell, on paths from nudged elastic bands in the learned potential PET-OMat", "program": "The DFT code, with UPET 0.3.1 and ASE 3.30 for the paths", "known_error": "In our tests on 21 barriers of charged defects in insulators, nearly all of them vacancies, HSE06 missed the measured one by 0.16 eV on average and was too low in 17, where r²SCAN missed by 0.13 eV; none of those tests was on a magnet."}, "notes": ["The barrier is the least energy, above the lowest form of one isolated vacancy, at which the hops that were found join into an endless path. The energy to make the vacancy, its binding to other defects, and zero-point motion are left out.", "The potential's own figures and the size corrections come from structures that the learned potential PET-OMat relaxed and DFT didn't. The potential was trained on PBE, and has no notion of charge.", "Each energy has its own size correction, for the strain between the defect and its periodic copies, which the potential finds in a cell of 324 atoms.", "HSE06 samples the supercell's whole zone with one special k-point.", "The search follows a limited number of forms and hops, and can miss a lower path.", "Fixed settings of the search for hops, unless a run says otherwise: BFGS relaxes the defect's forms to 0.015 eV/Å or for 150 steps, whichever comes first. Each hop is first relaxed halfway along, in up to 5 of the roomiest ways past the atoms in between. Only hops that may bear on a barrier, and a few more, get a band, by one of those ways. Another way gets one only if its middle lies below that band's top, so a lower way can be missed. A band starts with 5 to 9 images between its ends, and has springs of 1 eV/Å² and the improved tangent. FIRE moves it to 0.3 eV/Å or for 25 steps, and then, with its top image climbing and looser limits for the others, to 0.04 eV/Å or for 80 steps. A band that passes a resting place is split there. A top image that hasn't settled is then moved on its own, by BFGS. A hop is given up if its ends relax to other places, if over 0.12 eV/Å is left on its top image, or if an atom jumps over 2.2 Å between images. In a larger cell BFGS relaxes each form and saddle to 0.01 eV/Å or for 110 steps, with a saddle kept from moving along its unstable mode, or along its band if none is found. It counts as lost there if its fastest atom's distance to one of its 4 nearest neighbours changes by over 0.3 Å. Any band still running 120 minutes into the search is stopped, and so is any relaxation at 180 minutes.", "Fixed settings of the denser bands in PET-OMat: up to 12 hops that still have no saddle, and may decide the easiest path or the barrier that was asked for, get such bands from two starts, and keep the lower. Those have 7 to 35 images between their ends, whatever number the run has set, and springs of 5 eV/Å². FIRE moves them whole for up to 250 steps, and only then do their top images climb, by BFGS. They are given up 220 minutes into the search, and in this potential the search's other two limits on time are 180 minutes longer than usual.", "Fixed settings of DFT's correction of a hop: it takes up to 10 quasi-Newton steps, which start from the potential's force constants and move no atom over 0.2 Å. They end once the next is predicted to change the energy by under 0.02 eV, or 0.06 after the last that is allowed, and that change is added. A saddle whose first forces reach 0.15 eV/Å (rms) is also tested by a step off it, if any step is left. HSE06 takes its own such steps after the semilocal functional's, from that one's geometry and force constants wherever it has settled the cell.", "The remaining notes are on the crystal's structure and ground state.", "r²SCAN can choose the wrong magnetic order, or give one to a crystal that really has none."], "caution": "Some of these results are doubtful; see the notes after them.", "values": {"barrier_eV": 0.43, "path_crosses_the_crystal": "in the ab plane", "hops_calculated_in_DFT": [{"between": "two F sites", "length_Å": 3.0, "direction": "along ⟨110⟩", "saddle_above_the_lowest_form_eV": 0.43}], "neighbours_of_the_moving_ion": {"at_the_limiting_saddle": "2 Ba at 2.43 Å and 2 Se at 3.48 Å", "nearest_other_atom_there": "F at 3.27 Å", "nearest_Ba_there_had_they_not_moved": "2.16 Å", "nearest_Ba_when_it_is_on_its_lattice_site": "4 at 2.63 Å"}, "size_correction_in_the_barrier_eV": -0.01, "by_the_learned_potential_alone": {"barrier_eV": 0.56, "energies_along_the_limiting_hop_without_size_correction_eV": [0.0, 0.15, 0.45, 0.57, 0.44, 0.15, 0.0], "limiting_hop_bows_by_Å": 0.0}}, "structure": {"cell": {"a": 4.239, "c": 19.886}, "sites": [["Ba", "4e", 0, 0, 0.1715], ["Mn", "4c", 0, 0.5, 0], ["O", "2a", 0, 0, 0], ["Se", "4e", 0, 0, 0.4073], ["F", "4d", 0, 0.5, 0.25]], "relaxed_in": "r²SCAN", "starting_structure": "a calculated one from the Materials Project"}, "ground_state": {"method": "r²SCAN", "program": "dft", "energy_above_hull_meV_per_atom": 0, "magnetic_order": "antiferromagnetic"}, "notes_on_the_results": {"notes": ["The supercell has 81 atoms and repeats every 12.7 Å, with the crystal's lattice held. The vacancy is made by removing F⁻, against a uniform background charge, so no polaron goes with it. The lattice is r²SCAN's, and HSE06's own could give another barrier. The potential has no notion of charge, so its own energies may be those of another charge.", "For comparison, r²SCAN by the DFT code puts the limiting saddle 0.48 eV above the same form of the vacancy, with the same correction for the cell's size, where HSE06 has 0.43. r²SCAN's forces were already small for the vacancy and the saddle, which it left as the potential had relaxed them.", "The supercell's net moment is 0.0 μB with the vacancy at rest, and 0.0 at the saddle. Each was started from one pattern of spins, and other states of the spins or orbitals, which weren't searched, could shift the barrier.", "On the vacancy as the potential had relaxed it, HSE06 found forces of 0.06 eV/Å (rms), and took 1 step, which moved atoms by up to 0.05 Å. On the saddle as the potential had relaxed it, HSE06 found forces of 0.05 eV/Å (rms), and took 1 step, which moved atoms by up to 0.04 Å.", "Of 2 candidate hops, the potential has a finished band for each. With no correction for the cell's size, it has the limiting hop's top at 0.57 eV. The lowest hop that this calculation left to the potential is one of 4.24 Å along a, with its top at 2.00 eV.", "To the potential this lattice is squeezed, with a mean pressure of 3.6 GPa, which can shift its own values. PET-OMat learned the oxides and fluorides of Mn with a Hubbard U. PET-OMat takes no spins as input, and learned mostly from parallel ones.", "In the supercell the potential has 0.57 eV for the saddle that limits its own easiest path, and on the same structures, with no atom moved, a second potential, MACE-MPA-0, has 0.36 eV.", "The remaining notes are on the crystal's structure and ground state.", "Without a U, the gap in r²SCAN of a compound with moments on an open d shell can be several times too narrow."]}, "run_times": {"this_property": ["PBEsol+U single point (9 atoms, 25 k-points, spin-polarised): 7 s on 4 vCPUs (AMD EPYC).", "HSE06 single point, 2 runs (9 atoms, 49 k-points, spin-polarised): 21 to 25 s each on 16 vCPUs (AMD EPYC).", "HSE06 single point, 4 runs (80 atoms, 1 k-point, spin-polarised, charged cell): 1.9 to 2.4 min each on 32 vCPUs (AMD EPYC), summing to 8.5 min.", "r²SCAN single point (9 atoms, 49 k-points, spin-polarised): 12 s on 4 vCPUs (AMD EPYC).", "r²SCAN single point, 2 runs (80 atoms, 1 k-point, spin-polarised, charged cell): 25 to 27 s each on 16 vCPUs (AMD EPYC).", "The learned potential PET-OMat, relaxations and nudged elastic bands for a vacancy's hops, then single points of the smaller cell in MACE-MPA-0 (80 atoms, at least 2 paths, minima and saddles relaxed again with 323 atoms): 2.2 min on 16 vCPUs (AMD EPYC).", "The learned potential PET-OMat, finite-difference Hessian to precondition DFT's steps, 2 runs (80 atoms): 59 to 60 s each on 4 vCPUs (AMD EPYC).", "Together these used 5.7 vCPU-hours."]}}